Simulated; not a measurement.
{"formula": "KCeCoF6", "space_group": "P-31c", "property": "electric field gradients and quadrupole couplings", "method": {"name": "r²SCAN+U (U = 1 eV on Ce and 2.3 eV on Co)", "program": "dft", "known_error": "In our tests on 74 crystals, none a known magnet or with a U, 83 quadrupole couplings lay typically 10% from the measured ones, but small ones can be far off, and in four salts with nearly degenerate d orbitals Fe's Mössbauer splittings were mostly 1.6 to 3 times too large."}, "notes": ["The gradients are for atoms at rest. Vzz is the tensor's principal value of largest size. A coupling is the size of eQVzz/h, for the isotope's tabulated quadrupole moment Q (Stone, IAEA, INDC(NDS)-0833, 2021).", "Spin–orbit coupling is left out, which can move the gradients at and beside Ce. In our tests it moved some heavy elements' by next to nothing, and Bi's in Bi₂Se₃ by over half.", "The gradients are those of the magnetic state, whose order, uneven filling of the orbitals or slight distortion can give a site a gradient or an asymmetry that the structure's symmetry forbids. Where it makes a site's atoms differ, the largest is given. An NQR line leaves out the hyperfine field of that order, which would split it.", "The remaining notes are on the crystal's structure and ground state.", "In our tests on five chlorides and bromides, the gap in r²SCAN with a U was up to 1.5 eV too narrow. We have tested no fluoride, whose gap may be several eV too narrow.", "r²SCAN+U can choose the wrong magnetic order, or give one to a crystal that really has none."], "caution": "The crystal's structure or ground state is in some doubt; see the notes after the results.", "structure": {"cell": {"a": 5.913, "c": 10.513}, "sites": [["K", "2b", 0, 0, 0], ["Ce", "2c", "1/3", "2/3", 0.25], ["Co", "2d", "2/3", "1/3", 0.25], ["F", "12i", 0.0325, 0.3818, 0.6449]], "relaxed_in": "r²SCAN+U (U = 1 eV on Ce and 2.3 eV on Co)", "starting_structure": "a calculated one from the Alexandria database"}, "values": {"sites": {"K": {"Vzz_1e21_V_per_m2": 0.079, "asymmetry": 0.0, "isotope": "39K", "quadrupole_coupling_size_MHz": 0.116, "highest_NQR_line_MHz": 0.058}, "Ce": {"Vzz_1e21_V_per_m2": null}, "Co": {"Vzz_1e21_V_per_m2": 9.5, "asymmetry": 0.0, "Vzz_axis": "along c", "isotope": "59Co", "quadrupole_coupling_size_MHz": 96.5, "highest_NQR_line_MHz": 20.7}, "F": {"Vzz_1e21_V_per_m2": 4.23, "asymmetry": 0.42}}}, "ground_state": {"method": "r²SCAN+U", "program": "dft", "energy_above_hull_meV_per_atom": 136, "magnetic_order": "ferromagnetic", "kind_of_order_is_decided_in_this_method": false}, "notes_on_the_results": {"notes": ["In 10²¹ V/m², Vzz comes out as +17.3 (asymmetry 0.00) at Ce. That isn't given as a value, since the f shell may be partly filled, and this calculation can't be relied on for which of its orbitals are filled.", "By Löwdin's projections, Co's d orbitals hold 7.19 electrons, and dxy + dx²−y² − (dxz + dyz)/2 − dz² is +0.32, with z along the axis of Vzz. These counts move charge from anions to cations, so they compare only between sites with like neighbours, and to about 0.03 electron. A positive imbalance makes Vzz more positive, but uneven p orbitals, which aren't counted, often outweigh it.", "The remaining notes are on the crystal's structure and ground state.", "The magnetic order is undecided, since the lowest states are too close to rank with confidence.", "The electrons with a U may settle in several states, and this is the lowest that a search found in this cell."]}, "run_times": {"this_property": ["r²SCAN+U single point with electric field gradients (18 atoms, 150 k-points, spin-polarised): 36 s on 16 vCPUs (Intel Xeon).", "r²SCAN+U single point (18 atoms, 150 k-points, spin-polarised): 37 s on 16 vCPUs (Intel Xeon).", "Together these used 19 vCPU-minutes."]}}